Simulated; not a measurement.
{"formula": "CsYbTe4", "space_group": "P4/nbm", "property": "Bader charges", "method": {"name": "r²SCAN+rVV10, with Bader's analysis of the density", "program": "our DFT code", "known_error": "In our tests on over 100 crystals, our DFT code's and VASP's mean charges of an element differed by 0.01 e in the median, and by about 0.3 e at most, in perchlorates, where our DFT code's match a calculation with all the electrons."}, "notes": ["A Bader charge is not an oxidation state: in a salt it's usually smaller, and in an alloy it also counts how the atoms share the space.", "Our own script averages the atoms' charges, and gives any maximum of the density on a bond between two like atoms of a non-metal or metalloid to those atoms.", "Electrons between the atoms, as in an electride, count as an atom's unless the density has a maximum there.", "The values leave out spin–orbit coupling.", "The remaining notes are on the crystal's structure and ground state.", "r²SCAN binds trivalent Yb too weakly, by about 0.6 eV for each Yb atom beyond its usual error, and divalent YbCl₂ by 0.4, in our tests against measurement. It also puts Yb's filled 4f levels too high, which narrows the gap of a compound of divalent Yb or closes it.", "r²SCAN+rVV10 can give a metal moments that are too large, or that the real one lacks, and can choose the wrong order."], "caution": "The crystal's structure or ground state is in some doubt; see the notes after the results.", "structure": {"origin_choice": 2, "cell": {"a": 6.757, "c": 9.623}, "sites": [["Cs", "2a", 0.25, 0.25, 0], ["Yb", "2b", 0.25, 0.25, 0.5], ["Te", "8m", 0.104, 0.896, 0.3029]], "relaxed_in": "r²SCAN+rVV10", "starting_structure": "a guess, made by putting other elements into another crystal's structure, and relaxing or resizing it with learned potentials"}, "values": {"mean_charges_e": {"Cs": 0.77, "Yb": 1.59, "Te": -0.59}, "mean_basin_volumes_Å3": {"Cs": 40.7, "Yb": 16.9, "Te": 39.8}}, "ground_state": {"method": "r²SCAN+rVV10", "program": "our DFT code", "energy_above_hull_meV_per_atom": 0, "magnetic_order": "antiferromagnetic"}, "notes_on_the_results": {"notes": ["The remaining notes are on the crystal's structure and ground state.", "With an open 4f shell on Yb, the crystal may really have a gap: in our tests r²SCAN left none in NaYbS₂, to which HSE06 gave 2.2 eV."]}, "run_times": {"this_property": ["Our DFT code, r²SCAN+rVV10 single point with Bader charges (12 atoms, 216 k-points, spin-polarised): 6.1 min on 16 vCPUs (Intel Xeon)."]}}